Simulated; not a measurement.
{"what": "The passage of one Al atom through monolayer 1T-TiS₂ with one S vacancy in the upper face.", "series": ["Metals through monolayer 1T-TiS₂ with one S vacancy in the upper face (the metal changes)", "Al through openings in monolayer 1T-TiS₂ (the opening changes)", "Al through sheets with one chalcogen vacancy in the upper face (the sheet changes)"], "method": "Plane-wave PAW DFT in our DFT code, with a smooth cutoff about 360 eV, Gaussian smearing of 0.05 eV, a dipole correction and a search for lower electronic states at each minimum and top. Structures, and every value that names no other method, are from r²SCAN+rVV10 on a shifted 2×2 k-mesh, at its own lattice constant. The values of HSE06+rVV10, rev-vdW-DF2, RPBE are single points at those structures, and not their own minima or saddles. HSE06's rVV10 has our DFT code's own fitted damping. RPBE has no dispersion. Each value under energies includes the change that r²SCAN+rVV10 gave on a shifted 4×4 k-mesh. The periodic cell is neutral, with one guest, and the sheet free-standing, with no substrate, metal film or field. Energies are static, with no zero-point or thermal terms, and with collinear spin and no spin–orbit coupling.", "search": "The learned potential PET-MAD-S 1.6 proposed the structures: it dropped the atom on up to ten spots of each face (or of one, where they're alike) and put it at 16 random places in the sheet, all within 2.6 Å of the defect's middle, and relaxed 11 ways through, of which 3 had their minima relaxed in DFT. The minima and tops given here were then relaxed in r²SCAN+rVV10, with every atom free and the cell fixed, the tops by a climbing elastic band. The atom was also dropped into the widest channel in r²SCAN+rVV10 itself. The path is the lowest over all those hops, which may be joined through copies by symmetry. Hops that looked far lower than the highest weren't climbed. No path was tried on which the atom stays behind in place of one of the sheet's, so a lower route may exist. The landings and the path were chosen on the coarser k-mesh. In choosing the deepest minimum, one more within 0.15 eV of the lowest was also compared on the finer one.", "lab_check": "The barriers are unchecked, as we found no measured one for a metal's passage through a known opening. Against related measurements, mostly on supported sheets or bulk crystals, r²SCAN+rVV10 missed two of our marks. Taking a top under the free atom's energy plus 0.3 eV as passable, it gave 4 of 5 reported outcomes (3 of them inferred with DFT's help), but not the only one that was blocked, Au at bilayer silica. For K on graphene it gave a binding 46% (0.46 eV) stronger, and a height just over 7% lower, than those on graphite, against marks of 25% and 7%. It met our marks on 6 bond lengths in graphene's holes (1.2% off on average; 4 are EXAFS fits of N-doped carbon powders) and on adatoms' sites and magnetism (5 of 6 right, but not Co's site).", "known_errors": "The search can miss a lower path or minimum. A second one, with other random starts and twice the effort, moved 5 of 58 random cases' barriers by over 0.1 eV: one down by 0.4 eV (53%), and four up by 8 to 14%. Another learned potential led DFT to a barrier over 0.1 eV lower in 2 of 27 (by 4 to 5%), and to such a deeper minimum in 1 of 28 (by 7% of its binding). Cells about twice as large moved 10 barriers by 0.05 eV on average (1.5% of their mean, but 45% of the smallest), and their binding energies by up to 7%, though the cases that depend most on the k-mesh weren't among them. In 4 cases VASP, on the same structures, differed by up to 0.02 eV in the barrier (at most 8%) and up to 0.13 eV in the binding energy (29% of that one).", "definitions": "A minimum counts if the guest has pulled none of the sheet's atoms from its place and lies within 3.4 Å of the defect's axis, or else only where no other was found. A landing is the lowest such one that an atom dropped from that side relaxed into, which can lie within the sheet, or at which the proposed paths stopped at over 1.9 Å from the middle on that side, if the way from there has the same top. A barrier is the path's top over that landing, so it leaves out the energy to get away again afterwards. The binding energy is the free atom's and the empty sheet's, less that of the deepest minimum that counts, which needn't lie on the path. A height is over the sheet's middle plane, as that lies about the atom. The solid metal is fcc Al.", "empty_sheet": {"cell": "Ti16S31", "unstrained_lattice_constant_A": 3.411, "faces_are_alike": false, "widest_straight_channel_radius_to_the_nuclei_A": 1.9, "cell_moment_muB": {"r²SCAN+rVV10": 1.98, "HSE06+rVV10": 2.0, "rev-vdW-DF2": 1.12, "RPBE": 1.4}, "work_function_of_the_upper_face_eV": 5.68, "about": "This is the lowest form that was found from starts near the plain cut. One whose atoms have hopped to other sites could be lower.", "largest_move_as_the_opening_relaxed_A": 0.4}, "free_atom_moment_muB": {"r²SCAN+rVV10": 1.0, "HSE06+rVV10": 1.0, "rev-vdW-DF2": 1.0, "RPBE": 1.0}, "energies": {"barrier_from_above_eV": {"r²SCAN+rVV10": 1.47, "HSE06+rVV10": 1.48, "rev-vdW-DF2": 1.41, "RPBE": 1.35}, "barrier_from_below_eV": {"r²SCAN+rVV10": 1.72, "HSE06+rVV10": 1.57, "rev-vdW-DF2": 1.47, "RPBE": 1.55}, "binding_energy_eV": {"r²SCAN+rVV10": 3.36, "HSE06+rVV10": 3.18, "rev-vdW-DF2": 3.04, "RPBE": 2.69}, "top_over_the_free_atom_eV": {"r²SCAN+rVV10": -1.64, "HSE06+rVV10": -1.6, "rev-vdW-DF2": -1.57, "RPBE": -1.14}, "deepest_minimum_over_the_solid_metal_eV": {"r²SCAN+rVV10": 0.37}, "top_over_the_solid_metal_eV": {"r²SCAN+rVV10": 2.09}, "deepest_minimum_over_an_adatom_on_the_perfect_sheet_eV": {"r²SCAN+rVV10": 0.16, "HSE06+rVV10": -0.12, "rev-vdW-DF2": 0.24, "RPBE": 0.21}, "top_over_an_adatom_on_the_perfect_sheet_eV": {"r²SCAN+rVV10": 1.88, "HSE06+rVV10": 1.45, "rev-vdW-DF2": 1.71, "RPBE": 1.77}}, "agreement": {"barrier_from_above": "The 4 functionals span 0.13 eV (9% of r²SCAN+rVV10's value), and agree on the sign.", "binding_energy": "The 4 functionals span 0.67 eV (20% of r²SCAN+rVV10's value), and agree on the sign.", "top_over_the_free_atom": "The 4 functionals span 0.50 eV (30% of r²SCAN+rVV10's value), and agree on the sign."}, "rates": {"about": "log₁₀ of the passages a second of an atom at the upper landing, by Arrhenius's law with an assumed, and not calculated, attempt frequency of 10¹³ per second. It leaves out getting away on the far side, and the atom's leaving by easier ways.", "at_100_C": {"r²SCAN+rVV10": -6.9, "HSE06+rVV10": -7.0, "rev-vdW-DF2": -6.0, "RPBE": -5.2, "spread_in_decades": 1.8}, "at_400_C": {"r²SCAN+rVV10": 2.0, "HSE06+rVV10": 1.9, "rev-vdW-DF2": 2.4, "RPBE": 2.9, "spread_in_decades": 1.0}}, "landing_from_above": {"height_A": 1.57, "nearest_neighbours_A": {"S": [2.29, 2.29], "Ti": [2.75, 2.75]}, "guest_hirshfeld_moment_muB": 0.0, "guest_bader_charge_e": 1.2, "largest_move_of_a_sheet_atom_A": 0.16, "cell_moment_muB": {"r²SCAN+rVV10": 2.98, "HSE06+rVV10": 3.0, "rev-vdW-DF2": 2.1, "RPBE": 2.38}, "work_function_of_the_upper_face_eV": 5.42}, "landing_from_below": {"height_A": -2.51, "nearest_neighbours_A": {"S": [2.27, 2.27, 2.27]}, "guest_hirshfeld_moment_muB": 0.63, "guest_bader_charge_e": 1.72, "largest_move_of_a_sheet_atom_A": 0.18, "cell_moment_muB": {"r²SCAN+rVV10": 4.92, "HSE06+rVV10": 1.0, "rev-vdW-DF2": 3.97, "RPBE": 4.17}, "about_the_moments": "On so coarse a k-mesh a hybrid can give a sheet with little or no gap a false moment.", "work_function_of_the_upper_face_eV": 5.59}, "top_of_the_path": {"height_A": 0.65, "nearest_neighbours_A": {"S": [2.27, 2.27, 2.37], "Ti": [2.55, 2.72, 2.9]}, "guest_hirshfeld_moment_muB": 0.01, "guest_bader_charge_e": 1.8, "sheet_bonds_opened": ["S–Ti from 2.40 to 3.79 Å"], "largest_move_of_a_sheet_atom_A": 1.22, "cell_moment_muB": {"r²SCAN+rVV10": 3.0, "HSE06+rVV10": 3.0, "rev-vdW-DF2": 0.15, "RPBE": 2.5}, "work_function_of_the_upper_face_eV": 5.55, "energy_of_bending_the_sheet_alone_eV": 2.9}, "lower_minimum_away_from_the_opening": {"under_the_deepest_that_counts_eV": 0.13, "height_A": 2.64, "from_the_axis_A": 3.95, "nearest_neighbours_A": {"S": [2.26, 2.27, 2.27]}}, "path": {"about": "From above to below, in r²SCAN+rVV10, without the finer mesh. Energies count from the landing from above, and the images' include the smearing's entropy.", "steps": [{"minimum_eV": 0.0, "height_A": 1.57, "nearest_neighbours_A": {"S": [2.29, 2.29], "Ti": [2.75, 2.75]}}, {"hop": "climbed", "top_eV": 0.25, "images_height_A": [1.57, 2.07, 2.18, 2.06, 1.91, 1.56], "images_eV": [0.0, 0.25, 0.19, 0.25, 0.05, 0.0], "images_cell_moment_muB": [3.0, 3.0, 3.0, 3.0, 3.0, 3.0], "its_dips_relaxed": [{"minimum_eV": 0.19, "height_A": 2.19, "nearest_neighbours_A": {"S": [2.42, 2.42], "Ti": [2.74]}}]}, {"minimum_eV": 0.0, "height_A": 1.56, "nearest_neighbours_A": {"S": [2.29, 2.29], "Ti": [2.74, 2.74]}}, {"hop": "climbed", "top_eV": 1.47, "images_height_A": [1.56, 1.3, 0.97, 0.65, 0.59, 0.57, 0.68, 0.91], "images_eV": [0.0, 0.27, 1.06, 1.47, 1.28, 1.04, 0.75, 0.64], "images_cell_moment_muB": [3.0, 2.9, 3.0, 3.0, 5.0, 5.0, 5.0, 5.0]}, {"minimum_eV": 0.65, "height_A": 0.91, "nearest_neighbours_A": {"S": [2.16, 2.22, 2.24, 2.27], "Ti": [2.79, 2.82, 2.83]}}, {"hop": "climbed", "top_eV": 0.77, "images_height_A": [0.91, 0.81, 0.27, -0.2, -0.68, -0.81, -1.18, -1.04, -1.21], "images_eV": [0.64, 0.77, 0.45, 0.12, 0.24, 0.34, 0.18, 0.3, 0.17], "images_cell_moment_muB": [5.0, 3.0, 3.0, 3.0, 3.0, 3.0, 3.0, 3.0, 3.0], "its_dips_relaxed": [{"minimum_eV": 0.12, "height_A": -0.19, "nearest_neighbours_A": {"S": [2.16, 2.19, 2.25, 2.37], "Ti": [2.81, 3.0]}}, {"minimum_eV": 0.17, "height_A": -1.21, "nearest_neighbours_A": {"S": [2.14, 2.2, 2.23, 2.46], "Ti": [2.69]}}]}, {"minimum_eV": 0.17, "height_A": -1.21, "nearest_neighbours_A": {"S": [2.14, 2.2, 2.23, 2.46], "Ti": [2.69]}}, {"hop": "climbed", "top_eV": 1.02, "images_height_A": [-1.21, -1.31, -1.23, -1.32, -1.61, -1.96, -2.4, -2.51], "images_eV": [0.17, 0.43, 0.54, 0.62, 1.02, 0.81, 0.27, -0.23], "images_cell_moment_muB": [3.0, 3.0, 3.0, 3.0, 3.0, 5.0, 5.0, 5.0]}, {"minimum_eV": -0.22, "height_A": -2.51, "nearest_neighbours_A": {"S": [2.27, 2.27, 2.27]}}], "crosses_this_far_from_the_axis_A": 1.9, "higher_paths_tops_eV": [1.59, 1.59]}, "structures": {"about": "Cartesian positions in Å, from r²SCAN+rVV10, of the guest and of 24 of the sheet's atoms about its way.", "cell": [[13.645, 0.0, 0.0], [-6.822, 11.817, 0.0], [0.0, 0.0, 17.0]], "empty": ["Ti -1.99 1.11 -0.25", "S -1.68 -0.97 -1.39", "S -1.72 2.87 1.35", "S -3.55 2.06 -1.51", "Ti 1.76 -4.97 0.07", "Ti -0.02 -2.27 -0.25", "S 1.62 -2.92 1.35", "S 0.01 -4.10 -1.51", "Ti 2.00 1.15 -0.21", "S 3.35 0.04 1.37", "S 1.65 -0.95 -1.35", "Ti 0.01 3.92 -0.02", "S 1.71 2.89 1.37", "S 0.00 1.90 -1.35", "Ti 3.41 -1.94 -0.01", "S 3.56 2.05 -1.51", "S -5.10 -2.95 1.43", "Ti -5.21 0.97 0.05", "S -3.34 0.03 1.36", "S -5.14 -0.99 -1.39", "Ti -1.76 -4.99 0.05", "Ti -3.42 -1.97 0.00", "S -1.64 -2.91 1.36", "S -3.42 -3.96 -1.38"], "landing_from_above": ["Al 1.20 -0.69 1.55", "Ti -1.93 1.11 -0.18", "S -1.70 -0.97 -1.42", "S -1.68 2.88 1.38", "S -3.51 2.03 -1.46", "Ti 1.71 -5.01 0.03", "Ti -0.13 -2.26 -0.27", "S 1.67 -2.93 1.47", "S 0.00 -4.12 -1.53", "Ti 1.89 1.24 -0.27", "S 3.38 0.02 1.47", "S 1.66 -0.96 -1.25", "Ti -0.01 3.97 0.00", "S 1.70 2.91 1.36", "S -0.01 1.96 -1.42", "Ti 3.52 -2.03 -0.05", "S 3.57 2.06 -1.52", "S -5.10 -2.96 1.43", "Ti -5.19 0.97 0.08", "S -3.33 0.02 1.38", "S -5.14 -0.97 -1.39", "Ti -1.76 -5.01 0.01", "Ti -3.44 -1.98 -0.01", "S -1.67 -2.93 1.36", "S -3.43 -3.95 -1.42"], "landing_from_below": ["Al 0.00 0.00 -2.57", "Ti -2.03 1.18 -0.17", "S -1.68 -0.97 -1.40", "S -1.69 2.89 1.36", "S -3.56 2.06 -1.51", "Ti 1.76 -5.02 0.06", "Ti 0.00 -2.35 -0.17", "S 1.66 -2.90 1.35", "S 0.00 -4.12 -1.51", "Ti 2.04 1.18 -0.17", "S 3.34 0.01 1.35", "S 1.67 -0.97 -1.39", "Ti 0.00 4.09 0.05", "S 1.68 2.89 1.35", "S 0.00 1.94 -1.40", "Ti 3.54 -2.05 0.05", "S 3.56 2.06 -1.51", "S -5.13 -2.96 1.45", "Ti -5.22 0.98 0.05", "S -3.35 0.02 1.36", "S -5.13 -0.99 -1.40", "Ti -1.76 -5.02 0.05", "Ti -3.54 -2.04 0.05", "S -1.66 -2.90 1.35", "S -3.43 -3.95 -1.40"], "top_of_the_path": ["Al -1.22 -0.77 0.59", "Ti -1.93 1.34 -0.66", "S -1.84 -0.91 -1.59", "S -1.69 2.84 1.12", "S -3.71 2.16 -1.78", "Ti 1.92 -5.17 0.07", "Ti 0.40 -2.95 0.67", "S 2.16 -3.37 1.97", "S 0.12 -4.04 -1.29", "Ti 1.91 1.17 0.03", "S 3.41 0.13 1.58", "S 1.22 -1.09 -0.44", "Ti 0.00 4.00 -0.17", "S 1.64 3.00 1.40", "S 0.15 1.96 -1.52", "Ti 3.45 -2.00 0.41", "S 3.45 1.98 -1.38", "S -5.07 -2.88 1.27", "Ti -5.16 1.08 -0.18", "S -3.38 0.06 1.11", "S -5.34 -0.91 -1.62", "Ti -1.76 -5.05 -0.10", "Ti -3.71 -1.88 -0.39", "S -1.72 -2.77 1.55", "S -3.37 -3.94 -1.50"]}, "run_times": ["relaxation with r²SCAN+rVV10 in our DFT code (3 atoms): 6 s on 8 vCPUs (AMD EPYC).", "starting structures, relaxed by the learned potential PET-MAD-S 1.6 (47 atoms): 35 s on 4 vCPUs (AMD EPYC).", "r²SCAN+rVV10 relaxations in our DFT code, with searches for lower electronic states, 29 runs (47 to 48 atoms): 149 to 767 s each on 16 vCPUs (AMD EPYC, Intel Xeon).", "a search for resting places and paths, by the learned potential PET-MAD-S 1.6 (48 atoms): 806 s on 8 vCPUs (AMD EPYC).", "r²SCAN+rVV10 climbing elastic band in our DFT code, with a search for lower electronic states at its top, 6 runs (48 atoms): 792 to 1,510 s each on 16 vCPUs (AMD EPYC, Intel Xeon).", "single points in our DFT code, with searches for lower electronic states, by r²SCAN+rVV10, rev-vdW-DF2, RPBE, 6 runs (1 to 48 atoms): 324 to 1,070 s each on 16 vCPUs (AMD EPYC, Intel Xeon, Intel Xeon 6975P-C).", "HSE06+rVV10 single point in our DFT code, started from r²SCAN+rVV10's, with searches for lower electronic states, 5 runs (1 to 48 atoms): 28 to 73 s each on one H200.", "single points in our DFT code, with searches for lower electronic states, by r²SCAN+rVV10 (47 atoms): 202 s on 16 vCPUs (Intel Xeon).", "r²SCAN+rVV10 relaxation of the solid metal in our DFT code (1 atoms): 15 s on 8 vCPUs (AMD EPYC)."]}